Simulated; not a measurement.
{"formula": "Bi4Ti3O12", "space_group": "I4/mmm", "property": "Seebeck coefficient against doping and temperature", "of": {"carriers": "electrons"}, "method": {"name": "Boltzmann equation at a constant relaxation time, on r²SCAN's bands with spin–orbit coupling", "program": "The DFT code and BoltzTraP2 26.3.1", "known_error": "In our only tests with gaps over 1 eV in r²SCAN, on three oxides and TiCoSb, whose gaps reach 2.2 eV, it fell short of all 14 measured coefficients, typically by a third. Our checks add no k-points between the lines that a note describes, so a value can occasionally be off by several times what they show, above all where many bands cross near an edge, as in a supercell."}, "notes": ["Each mass is that of one parabolic band with as many electrons and the same conductivity or Seebeck coefficient.", "While one sign of carrier conducts, the coefficient depends on how the relaxation time changes with energy, and not on its length. The second set of values has scattering in proportion to the density of states, which in doped crystals missed measurements by more, nearly always falling short, and sometimes had the wrong sign.", "Doping only moves the Fermi level in the static crystal's bands, which is crude at 10²¹ per cm³. Phonon drag and polarons are left out, and whether the crystal can be so doped or so heated isn't calculated.", "The remaining notes are on the crystal's structure and ground state.", "The gap in r²SCAN is typically 20 to 30% too narrow, by our tests.", "With spin–orbit coupling a gap in r²SCAN is usually too narrow, so it needn't be nearer the real one than the gap without."], "caution": "Some of these results are doubtful; see the notes after them.", "values": {"net_doping_per_cm3": [1e+18, 1e+19, 1e+20, 1e+21], "seebeck_coefficient_microvolt_per_K": {"300 K": [-422, -232, -80, -43], "600 K": [-522, -326, -152, -82], "900 K": [-595, -399, -218, -115]}, "seebeck_coefficient_with_scattering_by_density_of_states_microvolt_per_K": {"300 K": [-358, -172, -57, 12], "600 K": [-460, -266, -98, 7], "900 K": [-517, -321, -136, -6]}, "seebeck_coefficient_by_axis_microvolt_per_K": {"a": {"300 K": [-432, -241, -84, -43], "600 K": [-529, -333, -154, -82], "900 K": [-599, -402, -220, -115]}, "c": {"300 K": [-356, -158, 46, -42], "600 K": [-420, -222, -39, -88], "900 K": [-492, -296, -135, -130]}}, "conductivity_over_relaxation_time_1e18_per_ohm_m_s": {"300 K": [0.045, 0.43, 3.4, 24], "600 K": [0.036, 0.36, 3.2, 23], "900 K": [0.031, 0.31, 2.9, 22]}, "conductivity_over_relaxation_time_by_axis_1e18_per_ohm_m_s": {"a": {"300 K": [0.059, 0.58, 5.0, 35], "600 K": [0.051, 0.51, 4.7, 34], "900 K": [0.045, 0.45, 4.2, 32]}, "c": {"300 K": [0.017, 0.14, 0.3, 1.4], "600 K": [0.0069, 0.062, 0.25, 1.3], "900 K": [0.0037, 0.034, 0.21, 1.2]}}, "undoped_seebeck_coefficient_microvolt_per_K": {"900 K": -278}, "undoped_seebeck_coefficient_with_scattering_by_density_of_states_microvolt_per_K": {"900 K": -479}, "undoped_seebeck_coefficient_by_axis_microvolt_per_K": {"a": {"900 K": -261}, "c": {"900 K": -929}}, "undoped_conductivity_over_relaxation_time_1e18_per_ohm_m_s": {"900 K": 0.00031}, "undoped_conductivity_over_relaxation_time_by_axis_1e18_per_ohm_m_s": {"a": {"900 K": 0.00045}, "c": {"900 K": 2.3e-05}}, "undoped_carriers_of_each_sign_per_cm3": {"900 K": 6300000000000000.0}, "fermi_level_above_the_conduction_band_bottom_eV": {"300 K": [-0.06, 0.0, 0.11, 0.4], "600 K": [-0.19, -0.06, 0.09, 0.38], "900 K": [-0.34, -0.16, 0.05, 0.35]}, "conductivity_mass_in_electron_masses": {"300 K": [0.63, 0.65, 0.82, 1.2], "600 K": [0.77, 0.79, 0.88, 1.2], "900 K": [0.9, 0.9, 0.97, 1.3]}, "seebeck_mass_in_electron_masses": {"300 K": [0.57, 0.59, 0.6, 1.5], "600 K": [0.62, 0.63, 0.67, 1.4], "900 K": [0.73, 0.74, 0.8, 1.4]}, "highest_power_factor_over_relaxation_time_1e10_W_per_m_K2_s": {"300 K": 4.5, "600 K": 16, "900 K": 29}, "doping_at_that_power_factor_per_cm3": {"300 K": 1e+21, "600 K": 1e+21, "900 K": 1e+21}, "seebeck_coefficient_at_that_power_factor_microvolt_per_K": {"300 K": -43, "600 K": -82, "900 K": -115}, "with_a_coefficient_of_at_least_100_microvolt_per_K": {"highest_power_factor_over_relaxation_time_1e10_W_per_m_K2_s": {"300 K": 2.8, "600 K": 8.8}, "doping_at_that_power_factor_per_cm3": {"300 K": 3e+19, "600 K": 3e+20}, "seebeck_coefficient_at_that_power_factor_microvolt_per_K": {"300 K": -146, "600 K": -100}}, "gap_of_these_bands_eV": 1.54}, "structure": {"cell": {"a": 3.811, "c": 32.764}, "sites": [["Bi", "4e", 0, 0, 0.2886], ["Bi", "4e", 0, 0, 0.4332], ["Ti", "2a", 0, 0, 0], ["Ti", "4e", 0, 0, 0.128], ["O", "4c", 0, 0.5, 0], ["O", "4d", 0, 0.5, 0.25], ["O", "4e", 0, 0, 0.0598], ["O", "4e", 0, 0, 0.1822], ["O", "8g", 0, 0.5, 0.1156]], "relaxed_in": "r²SCAN", "starting_structure": "a calculated one from the Materials Project"}, "ground_state": {"method": "r²SCAN", "program": "dft", "energy_above_hull_meV_per_atom": 58, "magnetic_order": "none"}, "notes_on_the_results": {"notes": ["The bands have a gap of 1.54 eV, against a gap of 1.98 eV without spin–orbit coupling.", "The sums count the calculated bands' states within 1.2 eV of the band edges, with BoltzTraP2's limit on the Fermi function's argument (fd._FD_XMAX) set to 60. For the second set, our script finds the mean squared velocity at each energy in bins of 0.005 meV, on up to eight randomly shifted k-meshes.", "BoltzTraP2 interpolated the bands from 293 k-points that symmetry leaves distinct, and misses further points near the edges by about 1 meV. The crystal's lattice planes lie up to 16.4 Å apart, so each k-point near a band edge was put on a line of 16 across the zone, at right angles to those planes. As a check, the sums were repeated with lines of half as many, and with a Fourier series that is smoother from one line to the next, each time with other random shifts. That changes the given tables of Seebeck coefficients and conductivities by 5% or less, with a coefficient's size taken as at least 86 μV/K and at most 500.", "The undoped values hang on the gap, and the coefficient above all on the assumption that electrons and holes have the same relaxation time. At 900 K they hold only for a perfect crystal, since a real one's defects can outnumber so few carriers. At 300 and 600 K so few carriers cross the gap that they aren't given.", "The values without an axis are for grains of all orientations side by side. It can conduct under 5% as well along c as it does at best, so the coefficient there is of little use.", "The highest power factor is sought among the dopings of 10¹⁷ to 10²¹ per cm³ that give the coefficient the carriers' own sign, and leave the Fermi level within 0.5 eV of the gap. At 300, 600 and 900 K it is still rising at one of those limits. At 300 and 600 K its coefficient is under 100 μV/K in size, so the carriers' own conduction of heat would leave a poor thermoelectric.", "The remaining notes are on the crystal's structure and ground state.", "The crystal lies 58 meV per atom above another structure of this formula, one from the Materials Project in space group Pc."]}, "run_times": {"this_property": ["r²SCAN+SOC single point with band energies, 4 runs (19 atoms, 49 k-points): from 10 s (bands at 7 k-points) to 86 s (bands at 225 k-points) on 16 vCPUs, summing to 2.4 min.", "BoltzTraP2, band interpolation and Boltzmann transport, 3 runs (19 atoms, 11 bands): from 15 s (164 irreducible k-points) to 28 s (293 irreducible k-points) on 4 vCPUs (AMD EPYC), summing to 68 s.", "Together these used 43 vCPU-minutes."]}}